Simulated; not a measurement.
{"formula": "ScCu4Ga2", "space_group": "R-3m", "property": "orbital make-up of the electronic states", "method": {"name": "r²SCAN, with Löwdin's projections of the states", "program": "our DFT code", "known_error": "In our tests on 61 crystals, our DFT code and VASP agreed within 0.05 eV on a centre and 1 point on a share nine times in ten, but another choice of orbitals often changes a share by 10 to 60% of itself, and typically moves a centre by 0.1 eV, or by 0.3 for an early metal's d and 0.7 for a metal's p."}, "notes": ["Our DFT code projects the states on free atoms' orbitals, made orthogonal by Löwdin's method, and our own script averages over energy, so counts and shares are approximate.", "A shell's centre is the mean energy of the middle 80% of its filled states, over all its element's atoms, and its marks are the means around their 10% and 90% points. Its count includes its share of the bonds, so a formally empty shell has one too.", "Energies are from the Fermi level, and states are counted down to −12 eV, or −17 for Sc 3d, Ga 4s and Ga 4p. A shell may have gaps between its marks, so its centre is a mean and needn't be a level. Weight in a distant band can pull a mark far out, and the centre too.", "Densities of states are of both spins, and are converged to about 5%, except beside narrow peaks and in dips. Those at the Fermi level are averaged over about 0.1 eV, so beside a steep edge they take in its tail.", "The rest of the states lies in shells that aren't named, such as most elements' outer s, or in no orbital, as between the atoms. Most metals' empty p shells aren't projected on, so their neighbours' counts and shares take in part of that weight.", "The d shell of Sc is wide enough to take in part of the neighbours' states, so its weight in the filled states and at the Fermi level can be too high."], "values": {"filled_shells": {"Sc 3d": {"electrons_per_atom": 1.9, "centre_eV": -1.82, "lower_mark_eV": -5.7, "upper_mark_eV": -0.2}, "Cu 3d": {"electrons_per_atom": 9.7, "centre_eV": -3.32, "lower_mark_eV": -4.5, "upper_mark_eV": -2.3}, "Ga 4s": {"electrons_per_atom": 1.4, "centre_eV": -6.84, "lower_mark_eV": -9.1, "upper_mark_eV": -2.0}, "Ga 4p": {"electrons_per_atom": 2.8, "centre_eV": -3.07, "lower_mark_eV": -6.3, "upper_mark_eV": -0.5}}, "states_at_the_fermi_level_per_eV_per_atom": 0.52, "mean_states_per_eV_per_atom_in_ranges_from_the_fermi_level": {"−1.5 to 0 eV": 0.44, "−0.3 to 0 eV": 0.43, "0 to 0.3 eV": 0.46, "0 to 1.5 eV": 0.39}, "shares_at_the_fermi_level_percent": {"Ga 4p": 40, "Sc 3d": 28, "Cu 3d": 17, "Ga 4s": 2, "the rest": 13}, "states_at_the_fermi_level_per_eV_per_atom_of_its_element": {"Sc 3d": 1.01, "Cu 3d": 0.15, "Ga 4s": 0.033, "Ga 4p": 0.73}}, "structure": {"cell": {"a": 4.079, "c": 20.987}, "sites": [["Sc", "3a", 0, 0, 0], ["Cu", "6c", 0, 0, 0.1395], ["Cu", "6c", 0, 0, 0.438], ["Ga", "6c", 0, 0, 0.257]], "relaxed_in": "r²SCAN", "starting_structure": "a calculated one from the Alexandria database"}, "ground_state": {"method": "r²SCAN", "program": "our DFT code", "energy_above_hull_meV_per_atom": 74, "magnetic_order": "none"}, "notes_on_the_results": {"notes": ["Within 1.5 eV of the Fermi level the density of states, per eV and atom and averaged over about 0.1 eV, is highest (0.53) at +0.45 eV. Within 1.5 eV of the Fermi level it is lowest (0.29) at +1.35 eV."]}, "run_times": {"this_property": ["Our DFT code, r²SCAN single point with density of states (7 atoms, 10×10×10 k-mesh, 19×19×19 k-mesh for the density of states): 23 s on 16 vCPUs (AMD EPYC)."]}}